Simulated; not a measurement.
{"formula": "GeSe2", "space_group": "Fdd2", "property": "electronic permittivity and Born charges", "method": {"name": "HSE06 perturbation theory, with the ions held, on the structure from r²SCAN+rVV10", "program": "dft", "known_error": "In our tests of HSE06 on 19 crystals without moments, the electronic permittivity was typically 2% from the measured one, and at worst 35% too low."}, "notes": ["Those differ slightly, which adds to the error of any difference between the runs, and can by itself fail a check.", "The indices and the reflectance, at normal incidence, hold well below the gap and above the vibrations, and the polarisability is by Clausius and Mossotti's relation. A single permittivity is a mean over directions, and the single index and the reflectance follow from the mean electronic permittivity. The principal indices are listed lowest first, and the birefringence is their spread.", "Tensors have x along a and y in the plane of a and b, and a Born tensor is that of the atom at its site's listed position, with a row for each direction of the field. An element's sites are numbered in the structure's order.", "The structure's stability wasn't tested in HSE06.", "The remaining notes are on the crystal's structure and ground state.", "The gap in r²SCAN+rVV10 is typically 20 to 30% too narrow, by our tests."], "caution": "Some of these results are doubtful; see the notes after them.", "structure": {"cell": {"a": 12.382, "b": 23.671, "c": 7.163}, "sites": [["Ge", "8a", 0, 0, 0], ["Ge", "16b", 0.1235, 0.1383, -0.0163], ["Se", "16b", 0.0484, 0.0746, 0.2051], ["Se", "16b", 0.0579, 0.1288, 0.6748], ["Se", "16b", 0.0866, 0.2306, 0.0891]], "relaxed_in": "r²SCAN+rVV10", "starting_structure": "a calculated one from the Materials Project"}, "values": {"electronic_permittivity": 5.79, "refractive_index": 2.41, "principal_refractive_indices": [2.29, 2.454, 2.473], "birefringence": 0.183, "reflectance_below_the_gap": 0.171, "electronic_polarisability_Å3_per_formula_unit": 12.8, "electronic_permittivity_tensor": [[6.02, 0, 0], [0, 6.12, 0], [0, 0, 5.24]], "born_charges_e": [{"site": "Ge1", "mean": 2.55, "tensor": [[2.58, 0.59, 0], [-1.15, 3.2, 0], [0, 0, 1.88]]}, {"site": "Ge2", "mean": 2.54, "tensor": [[2.75, 0.9, 0.61], [0.2, 3.02, -0.23], [0.7, 0.41, 1.86]]}, {"site": "Se1", "mean": -1.38, "tensor": [[-1.26, -0.65, 0.16], [-0.36, -1.9, 0.04], [-0.13, -0.22, -1.0]]}, {"site": "Se2", "mean": -1.25, "tensor": [[-1.69, -0.04, -0.86], [-0.08, -1.04, -0.08], [-0.81, -0.04, -1.01]]}, {"site": "Se3", "mean": -1.19, "tensor": [[-1.09, -0.38, -0.43], [-0.55, -1.69, -0.55], [-0.32, -0.51, -0.79]]}]}, "measured": ["Measured on GeSe2 (phase not stated): refractive index 2.65 (at 589 nm, least principal value).", "Measured on GeSe2 (phase not stated): refractive index 2.83 (at 589 nm, middle principal value).", "Measured on GeSe2 (phase not stated): refractive index 3.32 (at 589 nm, greatest principal value)."], "ground_state": {"method": "r²SCAN+rVV10", "program": "dft", "energy_above_hull_meV_per_atom": 11, "magnetic_order": "none"}, "notes_on_the_results": {"notes": ["The field's k-mesh was a little too coarse. So HSE06's response is corrected by two thirds of the change that r²SCAN shows from that mesh to a converged one, since HSE06's electronic permittivity changed by about that share in our tests. Uncorrected, the mean electronic permittivity is 5.63.", "The remaining notes are on the crystal's structure and ground state.", "The crystal lies 11 meV per atom above another structure of this formula, one from the Materials Project in space group I-42d."]}, "run_times": {"this_property": ["HSE06 single point (18 atoms, 15 k-points): 67 s on 16 vCPUs (AMD EPYC).", "HSE06 DFPT permittivity and Born charges with their ground state (18 atoms, 15 k-points): 28 min on 32 vCPUs (AMD EPYC).", "r²SCAN DFPT permittivity and Born charges with their ground state (18 atoms, 15 k-points): 3.3 min on 16 vCPUs (AMD EPYC).", "r²SCAN DFPT permittivity and Born charges with their ground state (18 atoms, 32 k-points, further k-points of its own for the field's response): 3.3 min on 4 vCPUs (AMD EPYC 9R45).", "Together these used 16 vCPU-hours."]}}